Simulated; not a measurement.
{"formula": "CsTi2OSe2", "space_group": "P4/mmm", "property": "relaxed structure and formation energy", "method": {"name": "r²SCAN", "program": "dft", "known_error": "On compounds other than oxides and halides in our tests, it missed measured formation enthalpies by 0.06 eV per atom and volumes by 1.6% on average. Its competing phases and elements may have used any of our builds. Put on one zero, their energies agreed within 0.13 meV per atom in nine of ten, but about one magnetic run in fifty ended in another state."}, "notes": ["A learned potential took the relaxation's first steps, and DFT finished it. No distortion of lower symmetry was looked for, except any that an order of spins or orbitals brings, so the crystal may be unstable against one.", "The hull is built from a list of measured and predicted phases of these elements, in the same method. Most of those were relaxed by a learned potential and then loosely by DFT, which in a few left the potential's cell as it was.", "In our tests the cohesive energies of 22 transition metals missed by 0.4 eV per atom on average, and a compound carries its elements' errors in proportion.", "The states at the Fermi level are averaged over about 0.1 eV.", "Our list of phases has no other structure of this formula, so none was compared.", "Without a U, r²SCAN can turn an insulating sulfide or selenide with moments into a metal, as r²SCAN did GaV₄S₈ in our tests, though most such metals had no gap in HSE06 either.", "r²SCAN can give a metal moments that are too large, or that the real one lacks, and can choose the wrong order."], "structure": {"cell": {"a": 4.096, "c": 8.028}, "sites": [["Cs", "1a", 0, 0, 0], ["Ti", "2e", 0, 0.5, 0.5], ["O", "1b", 0, 0, 0.5], ["Se", "2h", 0.5, 0.5, 0.2825]], "relaxed_in": "r²SCAN", "before_relaxation": {"source": "a calculated one, made by putting other elements into a structure from the Materials Project or the Crystallography Open Database and relaxing it with the learned potential PET-OMat", "space_group": "P4/mmm", "cell": {"a": 4.086, "c": 8.128}, "sites": [["Cs", "1a", 0, 0, 0], ["Ti", "2e", 0, 0.5, 0.5], ["O", "1b", 0, 0, 0.5], ["Se", "2h", 0.5, 0.5, 0.2844]]}}, "values": {"formation_energy_eV_per_atom": -1.963, "energy_above_hull_meV_per_atom": 0, "cohesive_energy_eV_per_atom": 4.95, "band_gap_eV": 0.0, "states_at_fermi_level_per_eV_per_atom": 0.23, "unenhanced_sommerfeld_coefficient_mJ_per_K2_per_mol_of_atoms": 0.54, "density_g_per_cm3": 4.96, "volume_Å3_per_atom": 22.45, "magnetic_order": "antiferromagnetic", "kind_of_order_is_decided_in_this_method": true, "net_moment_μB_per_formula_unit": 0.0, "dimensions_of_bonding": 3, "is_polar": false, "nearest_neighbours_Å": {"Ti–O": 2.05, "Ti–Se": 2.69, "Cs–Se": 3.68}, "neighbours": {"Cs": "8 Se at 3.68 Å [CsSe₈ cube]", "Ti": "2 O at 2.05 Å (180° apart), 4 Se at 2.69 Å and 4 Ti at 2.90 Å [TiO₂Se₄ octahedron, angles 81 to 99°]", "O": "4 Ti at 2.05 Å", "Se": "4 Ti at 2.69 Å and 4 Cs at 3.68 Å"}, "shortest_distances_of_other_pairs_Å": {"Cs–O": 4.01}, "lowest_mixture_of_other_formulas": [{"formula": "CsTiSe2", "space_group": "C2/c", "share_of_atoms": 0.667, "formation_energy_eV_per_atom": -1.482, "structure_is_from": "OQMD"}, {"formula": "TiO", "space_group": "P-62m", "share_of_atoms": 0.333, "formation_energy_eV_per_atom": -2.804, "structure_is_from": "the Materials Project"}], "energy_above_that_mixture_meV_per_atom": -40}, "notes_on_the_results": {"notes": ["Through its 2 O and 4 Se, Ti shares faces with 4 Ti, edges with 2 Ti, and corners with 2 Ti (Ti–O–Ti 180°). That count leaves out Cs.", "The formation energy is relative to bcc Cs, ω-Ti (lower in r²SCAN than its usual form), O₂ molecules and trigonal Se.", "It has no gap, as the valence and conduction bands overlap, by at least 0.24 eV."]}, "run_times": {"relaxation_and_ground_state": ["The learned potential PET-MAD, first guess at the structure, which DFT may not use (6 atoms): 9 s on 4 vCPUs (Intel Xeon).", "r²SCAN single point, 4 runs (spin-polarised): from 9 s (6 atoms, 64 k-points) to 53 s (6 atoms, 648 k-points) on 4 vCPUs, summing to 2.2 min.", "r²SCAN relaxation, 3 runs (spin-polarised, 5 steps): from 21 s (6 atoms, 294 k-points) to 37 s (12 atoms, 150 k-points) on 4 vCPUs, summing to 94 s.", "r²SCAN single point, 8 runs (light settings): from 15 s (6 atoms, 384 k-points) to 35 s (12 atoms, 196 k-points, spin-polarised) on 4 vCPUs (Intel Xeon), summing to 3.5 min.", "r²SCAN single point, 7 runs (spin-polarised): from 4 s (12 atoms, 200 k-points, light settings) to 39 s (24 atoms, 200 k-points) on 16 vCPUs, summing to 1.9 min.", "r²SCAN relaxation (24 atoms, 5×5×5 k-mesh, spin-polarised, 5 steps): 35 s on 16 vCPUs (Intel Xeon).", "r²SCAN single point with band energies, 3 runs (24 atoms, 200 k-points, spin-polarised): from 26 s (bands at 68 k-points) to 60 s (bands at 32 k-points) on 16 vCPUs, summing to 2.1 min.", "Together these used 1.7 vCPU-hours."]}}